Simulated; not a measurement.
{"formula": "LiScNiGe", "space_group": "F-43m", "property": "spin–orbit splittings at the band edges", "method": {"name": "r²SCAN with spin–orbit coupling", "program": "dft", "known_error": "In our tests on 11 semiconductors with no atom heavier than tellurium, r²SCAN's split-off energies were typically 5% under the measured ones (in Carrier and Wei, arXiv:cond-mat/0403409), while its gaps are usually too narrow, and its spin splittings have had only one test against measurement (Sakano et al., arXiv:1205.3005)."}, "notes": ["The bands, and so the gap, were made self-consistent with spin–orbit coupling, with no atom moved.", "Coordinates of k are in the reciprocal axes of the conventional cell.", "The remaining notes are on the crystal's structure and ground state.", "In an intermetallic compound, boride, carbide or silicide of a transition metal, the gap in r²SCAN can be too wide as well as too narrow."], "values": {"r²SCAN_gap_without_the_coupling_eV": 0.75, "r²SCAN_gap_with_the_coupling_eV": 0.75, "valence_top_at": "near k = (0.24, 0.24, 0)", "conduction_bottom_at": "near k = (0.5, 0, 0)", "valence_spin_splitting_meV": 5, "conduction_spin_splitting_meV": 0}, "structure": {"cell": {"a": 6.014}, "sites": [["Li", "4a", 0, 0, 0], ["Sc", "4c", 0.25, 0.25, 0.25], ["Ni", "4b", 0.5, 0.5, 0.5], ["Ge", "4d", 0.75, 0.75, 0.75]], "relaxed_in": "r²SCAN", "starting_structure": "a calculated one from the Open Quantum Materials Database"}, "ground_state": {"method": "r²SCAN", "program": "dft", "energy_above_hull_meV_per_atom": 5, "magnetic_order": "none"}, "notes_on_the_results": {"notes": ["Without the coupling, neither edge is a threefold level that lies clear of the other bands, so no split-off energy is given.", "Spins at the valence edge: the band's two branches lie 5.3 meV apart. The edge is a valley away from the k-points at which time reversal makes them meet, so it has no linear coefficient.", "Spins at the conduction edge: the band's two branches lie within 1 meV of each other. The edge is a valley away from the k-points at which time reversal makes them meet, so it has no linear coefficient."]}, "run_times": {"this_property": ["r²SCAN+SOC single point with band energies (4 atoms, 7×7×7 k-mesh, with a search for the band edges over many further k-points): 12 s on 4 vCPUs (AMD EPYC)."]}}